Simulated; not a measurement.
{"formula": "Be2C", "space_group": "Fm-3m", "property": "large polarons", "method": {"name": "r²SCAN, by Fröhlich's model and Feynman's solution of it, from the band masses, the Born charges and the vibrations at Γ", "program": "dft", "known_error": "In our tests on six simple semiconductors and halides, the electrons' coupling lay within 20% of the value that follows from measurements in five (listed by Devreese, arXiv:cond-mat/0004497) and was half of it in CuCl (whose measured phonon we took from memory), and holes, edges of d or f bands and compounds of Pb, Bi or Po weren't tested."}, "notes": ["Masses are in electron masses, at the polar phonons' energy from each band edge, and α is the Fröhlich coupling. The model leaves out short-range forces, which can trap a carrier whatever its α.", "The remaining notes are on the crystal's structure and ground state.", "The gap in r²SCAN is typically 20 to 30% too narrow, by our tests."], "structure": {"cell": {"a": 4.321}, "sites": [["Be", "8c", 0.25, 0.25, 0.25], ["C", "4a", 0, 0, 0]], "relaxed_in": "r²SCAN", "starting_structure": "a measured one from the Crystallography Open Database"}, "values": {"electron_frohlich_coupling": 0.5, "electron_polaron_binding_meV": 60, "electron_polaron_mass_m_e": 0.32, "hole_frohlich_coupling": 0.622, "hole_polaron_binding_meV": 74, "hole_polaron_mass_m_e": 0.52, "mean_longitudinal_polar_phonon_meV": 118}, "ground_state": {"method": "r²SCAN", "program": "dft", "energy_above_hull_meV_per_atom": 0, "magnetic_order": "none"}, "notes_on_the_results": {"notes": ["ε∞ is 6.56 and ε₀ is 14.5, and 1/ε∞ − 1/ε₀, as a mean over directions, is 0.0834. The longitudinal polar modes that screen most lie at about 118 meV.", "Electrons, at X: the conductivity mass is 0.30, and α uses ⟨√m⟩² = 0.31. Summed over the polar modes, α is 0.50, and with a mean phonon of 118 meV the length √(ħ/2mω) is 10.1 Å. The polaron is bound by 59.6 meV, and its mass is 0.32.", "Holes, at Γ: the conductivity mass is 0.46, and α uses ⟨√m⟩² = 0.48, over 3 bands. Summed over the polar modes, α is 0.62, and with a mean phonon of 118 meV the length √(ħ/2mω) is 8.2 Å. The polaron is bound by 74.2 meV, and its mass is 0.52. By direction and band, the masses run from about 0.14 to 2.5 or more, so one mass stands for them only roughly."]}, "run_times": {"this_property": ["r²SCAN DFPT Γ-point phonons, permittivity and Born charges with their ground state (3 atoms, 432 k-points, further k-points of its own for the field's response): 6 s on 4 vCPUs (AMD EPYC).", "r²SCAN single point with band energies, 2 runs (3 atoms, 432 k-points, bands at 49 k-points): 3 to 4 s each on 4 vCPUs (AMD EPYC).", "Together these used 52 vCPU-seconds."]}}